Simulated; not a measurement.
{"formula": "HgCd3Te4", "space_group": "P-43m", "property": "core-level shift in X-ray photoemission", "of": {"line": "Hg 4f", "reference": "mercury, in space group 166"}, "method": {"name": "r²SCAN without spin–orbit coupling, with a core electron taken out of one atom in a supercell of 32 atoms, and the valence electrons relaxed (ΔSCF). Our own script subtracts the reference crystal's result", "program": "VASP 6.6.1, with our DFT code and pydefect 0.10.1 for a charged supercell's images", "known_error": "In our tests on 31 lines of mostly covalent crystals with a gap and no oxygen or halogen, it missed the measured shifts by 0.3 eV on average, usually too high, and by about 0.9 in diamond, AlN and ZnS, while in ionic oxides most shifts were about 1 eV too high."}, "notes": ["The hole leaves the supercell charged. The screening part includes a correction of +0.23 eV for its periodic images, with the electrons' permittivity of 8.8 that our DFT code gives in r²SCAN.", "Counted from the valence band's top, as the known error's measurements of such crystals are too, a shift tells as much of that top as of the atom's charge. Counted from the Fermi level, as most spectra are, the line would lie higher by up to that top's real distance from the conduction band. The top is r²SCAN's, whose error differs between kinds of state, so a small shift between two crystals with unlike tops may be the functional's.", "If the valence band's top is mainly of the p states of Te, spin–orbit coupling would raise it, and the shift with it, by tenths of an eV.", "A positive shift is a higher binding energy than the reference's. The initial-state part is from the level's depth in the ground state, and the screening part is positive where the hole is screened less well than in the reference. Satellites, vibrations and surfaces are left out.", "The level's depth is from the crystal's own cell, and the screening part from two runs of the supercell with the same settings, with the hole and without. There the hole's atom is a species of its own, and the others may have softer PAW files.", "The reference was calculated at its measured structure.", "The remaining notes are on the crystal's structure and ground state.", "The ground state's two gaps alone don't show whether spin–orbit coupling has inverted the bands.", "Without spin–orbit coupling, a narrow gap in r²SCAN+rVV10 of a compound of Sb, Te, Hg or Tl can be too wide as well as too narrow.", "With spin–orbit coupling a gap in r²SCAN+rVV10 is usually too narrow, unless the bands are inverted, so it needn't be nearer the real one than the gap without."], "values": {"binding_energy_from_the_valence_band_top_eV": 99.72, "binding_energy_shift_eV": -0.18, "initial_state_part_eV": -0.69, "screening_part_eV": 0.51, "counted_from": "the valence band's top", "reference_counted_from": "the Fermi level"}, "structure": {"cell": {"a": 6.519}, "sites": [["Hg", "1a", 0, 0, 0], ["Cd", "3c", 0, 0.5, 0.5], ["Te", "4e", 0.2506, 0.2506, 0.2506]], "relaxed_in": "r²SCAN+rVV10", "starting_structure": "an ordered model of a disordered alloy, made by putting other elements into a structure from the Materials Project or the Crystallography Open Database and relaxing it with the learned potential PET-OMat"}, "ground_state": {"method": "r²SCAN+rVV10", "program": "our DFT code", "energy_above_hull_meV_per_atom": 4, "magnetic_order": "none"}, "run_times": {"this_property": ["Our DFT code, r²SCAN DFPT permittivity and Born charges with their ground state (8 atoms, 128 k-points, 128-point k-mesh for the density and further k-points of its own for the field's response): 41 s on 16 vCPUs (AMD EPYC).", "pydefect, image-charge correction: 2 s on 4 vCPUs (AMD EPYC).", "Its runs, timed or not, include those on its reference."]}}